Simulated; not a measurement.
{"formula": "BiAuO3", "space_group": "Pbcm", "property": "barrier to an ion's migration", "of": {"ion": "Bi", "charge": 3, "mechanism": "vacancy", "path": "the easiest"}, "method": {"name": "r²SCAN in a supercell, on paths from nudged elastic bands in the learned potential PET-MAD", "program": "The DFT code, with UPET 0.3.1 and ASE 3.30 for the paths", "known_error": ""}, "notes": ["The barrier is the least energy, above the lowest form of one isolated vacancy, at which the hops that were found join into an endless path. The energy to make the vacancy, its binding to other defects, and zero-point motion are left out.", "The supercell has 80 atoms and repeats every 9.9 Å, with the crystal's lattice held. The vacancy is made by removing Bi³⁺, against a uniform background charge, so no polaron goes with it. A real vacancy may take a lower charge than that.", "The potential's own figures and the size corrections come from structures that the learned potential PET-MAD relaxed and DFT didn't. The potential was trained on r²SCAN, and has no notion of charge.", "Each energy has its own size correction, for the strain between the defect and its periodic copies, which the potential finds in a cell of 320 atoms. By a sum over point charges, the charge's interaction with its copies makes the barrier too high by about 1.4 eV divided by the static permittivity, which wasn't calculated.", "The limiting hop is that of DFT's path, and needn't be the one that sets the potential's own barrier.", "The search follows a limited number of forms and hops, and can miss a lower path.", "Fixed settings of the search for hops, unless a run says otherwise: BFGS relaxes the defect's forms to 0.015 eV/Å or for 150 steps, whichever comes first. Each hop is first relaxed halfway along, in up to 5 of the roomiest ways past the atoms in between. Only hops that may bear on a barrier, and a few more, get a band, by one of those ways. Another way gets one only if its middle lies below that band's top, so a lower way can be missed. A band starts with 5 to 9 images between its ends, and has springs of 1 eV/Å² and the improved tangent. FIRE moves it to 0.3 eV/Å or for 25 steps, and then, with its top image climbing and looser limits for the others, to 0.04 eV/Å or for 80 steps. A band that passes a resting place is split there. A top image that hasn't settled is then moved on its own, by BFGS. A hop is given up if its ends relax to other places, if over 0.12 eV/Å is left on its top image, or if an atom jumps over 2.2 Å between images. In a larger cell BFGS relaxes each form and saddle to 0.01 eV/Å or for 110 steps, with a saddle kept from moving along its unstable mode, or along its band if none is found. It counts as lost there if its fastest atom's distance to one of its 4 nearest neighbours changes by over 0.3 Å. Any band still running 120 minutes into the search is stopped, and so is any relaxation at 180 minutes.", "Fixed settings of the denser bands in PET-MAD: up to 12 hops that still have no saddle, and may decide the easiest path or the barrier that was asked for, get such bands from two starts, and keep the lower. Those have 7 to 35 images between their ends, whatever number the run has set, and springs of 5 eV/Å². FIRE moves them whole for up to 250 steps, and only then do their top images climb, by BFGS. They are given up 220 minutes into the search, and in this potential the search's other two limits on time are 180 minutes longer than usual.", "Fixed settings of DFT's correction of a hop: it takes up to 10 quasi-Newton steps, which start from the potential's force constants and move no atom over 0.2 Å. They end once the next is predicted to change the energy by under 0.02 eV, or 0.06 after the last that is allowed, and that change is added. A saddle whose first forces reach 0.15 eV/Å (rms) is also tested by a step off it, if any step is left.", "The values leave out spin–orbit coupling."], "caution": "The crystal's structure or ground state is in some doubt; see the notes after the results.", "structure": {"cell": {"a": 4.057, "b": 13.06, "c": 5.599}, "sites": [["Bi", "4d", 0.2044, 0.0765, 0.25], ["Au", "4d", 0.4119, 0.8293, 0.25], ["O", "4c", 0.3461, 0.25, 0], ["O", "8e", 0.2299, 0.5732, 0.5109]], "relaxed_in": "r²SCAN", "starting_structure": "a guess, made by putting other elements into another crystal's structure, and relaxing or resizing it with learned potentials"}, "values": {"barrier_eV": 2.28, "path_crosses_the_crystal": "along c", "hops_calculated_in_DFT": [{"between": "two Bi sites", "length_Å": 3.82, "saddle_above_the_lowest_form_eV": 2.28}, {"between": "two Bi sites", "length_Å": 4.06, "direction": "along a", "saddle_above_the_lowest_form_eV": 2.35}], "neighbours_of_the_moving_ion": {"at_the_limiting_saddle": "3 O at 2.07 to 2.28 Å, 1 more O at 2.83 Å and 3 Au at 2.97 to 3.44 Å", "nearest_other_atom_there": "O at 3.00 Å", "nearest_O_there_had_they_not_moved": "1.52 to 3.02 Å", "nearest_O_when_it_is_on_its_lattice_site": "4 at 2.29 to 2.37 Å"}, "size_correction_in_the_barrier_eV": -0.04, "by_the_learned_potential_alone": {"barrier_eV": 2.18, "energies_along_the_limiting_hop_without_size_correction_eV": [0.0, 0.27, 1.48, 2.26, 2.1, 2.08, 1.88, 0.52, 0.02], "limiting_hop_bows_by_Å": 0.8}}, "ground_state": {"method": "r²SCAN", "program": "dft", "energy_above_hull_meV_per_atom": 5, "magnetic_order": "none"}, "notes_on_the_results": {"notes": ["On the potential's vacancy and saddle, r²SCAN found forces of 0.14 eV/Å (rms). Relaxing them in r²SCAN moved atoms by up to 0.12 Å. That took 1 step for the vacancy and 1 step for the saddle.", "Of 5 candidate hops, the potential has a finished band for each. With no correction for the cell's size, it has the limiting hop's top at 2.26 eV. The lowest hops that this calculation left to the potential are one of 4.19 Å, with its top at 2.77 eV; one of 5.33 Å in the bc plane, at 3.77 eV; one of 5.60 Å along c, at 4.58 eV.", "By the potential alone, on structures that it relaxed and with its size corrections, joining hops into one network in the ac plane takes 0.04 eV more than its own easiest path.", "Joining hops into one network in all three directions takes 3.78 eV, by a calculation that rests partly on structures which only the potential relaxed.", "In the supercell the potential has 2.34 eV for the saddle that limits its own easiest path, and on the same structures, with no atom moved, a second potential, PET-OMat, has 2.46 eV.", "The remaining notes are on the crystal's structure and ground state.", "In our tests on compounds of Rh, Ir, Pd, Pt or Au with oxygen or a halogen, so narrow a gap in r²SCAN was typically 45 to 65% narrower than HSE06's, which may itself be too wide."]}, "run_times": {"this_property": ["The learned potential PET-MAD, relaxations and nudged elastic bands for a vacancy's hops, then single points of the smaller cell in PET-OMat (79 atoms, at least 5 paths, minima and saddles relaxed again with 319 atoms): 1.9 h on 16 vCPUs (AMD EPYC).", "The learned potential PET-MAD, finite-difference Hessian to precondition DFT's steps, 3 runs (79 atoms): 62 to 65 s each on 4 vCPUs, summing to 3.2 min.", "r²SCAN single point, 8 runs (79 atoms, 1 k-point, charged cell): 29 to 38 s each on 4 vCPUs (AMD EPYC), summing to 4.4 min.", "Together these used 31 vCPU-hours."]}}